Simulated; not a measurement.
{"formula": "Ti6RuGa3", "space_group": "P2_1/m", "property": "relaxed structure and formation energy", "method": {"name": "r²SCAN", "program": "dft", "known_error": "On alloys and other crystals with few anions or none in our tests, it missed measured formation enthalpies by 0.05 eV per atom and volumes by 1.5% on average. Its competing phases and elements may have used any of our builds. Put on one zero, their energies agreed within 0.13 meV per atom in nine of ten, but about one magnetic run in fifty ended in another state."}, "notes": ["A learned potential took the relaxation's first steps, and DFT finished it. No distortion of lower symmetry was looked for, except any that an order of spins or orbitals brings, so the crystal may be unstable against one.", "The hull is built from a list of measured and predicted phases of these elements, in the same method. Most of those were relaxed by a learned potential and then loosely by DFT, which in a few left the potential's cell as it was.", "In our tests the cohesive energies of 22 transition metals missed by 0.4 eV per atom on average, and a compound carries its elements' errors in proportion.", "The states at the Fermi level are averaged over about 0.1 eV.", "A label such as Ti1 counts that element's sites, in the structure's order.", "The formation energy is relative to ω-Ti (lower in r²SCAN than its usual form), hcp Ru and α-Ga.", "Our list of phases has no other structure of this formula, so none was compared.", "r²SCAN can give a metal moments that are too large, or that the real one lacks, and can choose the wrong order."], "values": {"formation_energy_eV_per_atom": -0.483, "energy_above_hull_meV_per_atom": 91, "cohesive_energy_eV_per_atom": 4.77, "band_gap_eV": 0.0, "states_at_fermi_level_per_eV_per_atom": 0.58, "unenhanced_sommerfeld_coefficient_mJ_per_K2_per_mol_of_atoms": 1.36, "density_g_per_cm3": 6.36, "volume_Å3_per_atom": 15.6, "magnetic_order": "antiferromagnetic", "kind_of_order_is_decided_in_this_method": true, "net_moment_μB_per_formula_unit": 0.0, "dimensions_of_bonding": 3, "is_polar": false, "nearest_neighbours_Å": {"Ti–Ru": 2.6, "Ti–Ga": 2.66, "Ti–Ti": 2.74}, "neighbours": {"Ti1": "7 Ga at 2.73 to 2.86 Å and 7 Ti (5 at 2.84 to 3.01 and 2 at 3.48 Å)", "Ti2 and Ti5": "4 Ga at 2.67 to 2.93 Å, 3 Ru at 2.67 to 2.72 Å and 7 Ti at 2.74 to 3.27 Å", "Ti3": "8 Ti at 2.74 to 2.84 Å, 4 Ga (1 at 2.91, 1 at 2.93 and 2 at 2.96 Å) and 2 Ru at 3.32 Å", "Ti4": "1 Ru at 2.60 Å, 4 Ga (1 at 2.66 and 3 at 2.69 Å) and 7 Ti at 2.77 to 3.08 Å [anticuboctahedron]", "Ti6": "1 Ru at 2.65 Å, 5 Ga (2 at 2.68, 1 at 2.69 and 2 at 2.73 Å) and 8 Ti (2 at 2.74, 4 at 3.08 and 2 at 3.48 Å)", "Ru": "10 Ti (8 at 2.60 to 2.72 and 2 at 3.32 Å), 2 Ga at 3.00 and 3.09 Å and 2 Ru at 3.17 Å", "Ga1": "8 Ti at 2.66 to 2.74 Å, 1 Ru at 3.00 Å and 3 Ga (2 at 3.03 and 1 at 3.10 Å)", "Ga2": "11 Ti at 2.69 to 2.96 Å and 1 Ga at 3.10 Å", "Ga3": "9 Ti at 2.68 to 2.93 Å, 2 Ga at 3.03 Å and 1 Ru at 3.09 Å"}, "lowest_mixture_of_other_formulas": [{"formula": "Ti5Ga3", "space_group": "I4/mcm", "share_of_atoms": 0.8, "formation_energy_eV_per_atom": -0.507, "structure_is_from": "the Materials Project"}, {"formula": "TiRu", "space_group": "Pm-3m", "share_of_atoms": 0.2, "formation_energy_eV_per_atom": -0.839, "structure_is_from": "the Materials Project"}], "energy_above_that_mixture_meV_per_atom": 91}, "structure": {"cell": {"a": 7.578, "b": 4.529, "c": 9.632, "beta": 109.33}, "sites": [["Ti", "2e", 0.0379, 0.25, 0.4152], ["Ti", "2e", 0.2585, 0.25, 0.0099], ["Ti", "2e", 0.3466, 0.25, 0.31], ["Ti", "2e", 0.4312, 0.25, 0.6164], ["Ti", "2e", 0.6451, 0.25, 0.1995], ["Ti", "2e", 0.8446, 0.25, 0.8147], ["Ru", "2e", 0.5487, 0.25, 0.903], ["Ga", "2e", 0.1434, 0.25, 0.7162], ["Ga", "2e", 0.7259, 0.25, 0.5192], ["Ga", "2e", 0.9571, 0.25, 0.1149]], "relaxed_in": "r²SCAN", "before_relaxation": {"source": "a calculated one from the Alexandria database", "space_group": "P2_1/m", "cell": {"a": 7.606, "b": 4.552, "c": 9.642, "beta": 109.16}, "sites": [["Ti", "2e", 0.043, 0.25, 0.4113], ["Ti", "2e", 0.2595, 0.25, 0.0092], ["Ti", "2e", 0.345, 0.25, 0.3106], ["Ti", "2e", 0.4372, 0.25, 0.6181], ["Ti", "2e", 0.6444, 0.25, 0.1999], ["Ti", "2e", 0.8422, 0.25, 0.8117], ["Ru", "2e", 0.5494, 0.25, 0.9033], ["Ga", "2e", 0.1429, 0.25, 0.713], ["Ga", "2e", 0.7268, 0.25, 0.5163], ["Ga", "2e", 0.9573, 0.25, 0.1128]]}}, "run_times": {"relaxation_and_ground_state": ["The learned potential PET-MAD, first guess at the structure, which DFT may not use (20 atoms): 7 s on 4 vCPUs (AMD EPYC).", "r²SCAN single point, with its SCF unconverged (20 atoms, 36 k-points, spin-polarised): 6.9 min on 4 vCPUs (Intel Xeon).", "r²SCAN single point (20 atoms, 36 k-points, spin-polarised): 3.0 min on 16 vCPUs (Intel Xeon).", "r²SCAN relaxation, 3 runs (6 steps): from 27 s (20 atoms, 120 k-points) to 77 s (20 atoms, 120 k-points, spin-polarised) on 16 vCPUs (Intel Xeon), summing to 2.6 min.", "r²SCAN single point, 27 runs: from 11 s (20 atoms, 96 k-points, light settings) to 2.2 min (40 atoms, 60 k-points, spin-polarised, light settings) on 16 vCPUs, summing to 24 min.", "r²SCAN single point with band energies (40 atoms, 144 k-points, bands at 140 k-points, spin-polarised): 5.2 min on 16 vCPUs (Intel Xeon).", "Together these used 9.8 vCPU-hours."]}}